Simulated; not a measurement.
{"step": "Ru(PhEt)(chd)* → Ru(cyclo[C(CH2CH2)CHCHCHCHCH])(chd)* + H*", "covered_by": "NH*, 10 in the cell, or 5.9 a nm²", "abbreviations": {"PhEt": "ethylbenzene, C8H10", "chd": "1,3-cyclohexadiene, C6H8"}, "face": "Ru(10-15)", "about": "Part of a network of reactions for the thermal atomic layer deposition of Ru on itself. The slab was cut from the crystal at rev-vdW-DF2's lattice (a = 2.711, c = 4.276 Å), and is 7.2 Å thick, with its lowest 50% of atoms held. It has narrow (0001) terraces, between steps of both close-packed sorts. In rev-vdW-DF2's tests of this slab with Cl, CO and an adatom, a finer k-mesh than the energies' moved an energy of adsorption by up to 0.01 eV (0.6%), a wider cell (where the site was the same) by 0.01 eV (0.6%), and more held layers by 0.13 eV (7.0%), where the percentages are of those energies' mean size.", "method": "Plane-wave PAW DFT in our DFT code. rev-vdW-DF2 made the structures and vibrations, from starts that learned potentials proposed, and r²SCAN+rVV10, optB88-vdW and RPBE are single points on those structures. optB88-vdW is close kin to rev-vdW-DF2, so their agreement shows little. RPBE has no dispersion, so it binds large fragments too weakly, to the slab and to each other. A star marks what is adsorbed. Energies are electronic, with no zero-point energy unless they say so. PET-MAD ran with D3 dispersion. The slab is Ru100, with its lowest 50 atoms held, in a cell of 1.69 nm² by 25 Å, with a dipole correction. Its k-mesh is 2×2 shifted for structures and 2×2 shifted for energies, which are extrapolated from a Gaussian smearing of 0.2 eV. Each energy had a search for lower electronic states. rev-vdW-DF2's also tested for a magnet, and the other methods have spin only where it found one. In a bond or a structure the slab's atoms are marked (s) and the layer's (l), and z is from the slab's highest atom under the layer alone. Atoms count as bonded within 1.22 times the sum of their covalent radii plus 0.1 Å, and hollows of different stacking aren't told apart. Wavenumbers are with the slab held still, so by the reduced mass the stretch of a bond to one of its atoms is too low, by up to about half where that atom is much the lighter. The layer is held still too, so the stretch of a heavy atom's bond to one of its light atoms can be several times too low. The layer's copies are spectators, and whatever the equation names is added to them. Every structure has that same count, which stay whole on the slab but are arranged anew, and its energy is taken against the layer alone, as its own search arranged it, which needn't be the lowest way. What is added can squeeze the spectators into the rest of a small cell, which can cost more than on a wide face at this coverage. Only a metal atom that is added, bare or in a complex, may bond to spectators, and not if one of its ligands is their like. Any other bond to one counts as another species, and so as another step. Whether such a layer would form, or last at a process's temperature, isn't tested here. Each reactant and product is at its lowest found, in a cell of its own with the whole layer. But Ru(PhEt)(chd)* was sought by landing the free molecule, so a lower form may lie behind a barrier. A path may pass through such a form, and the values still count from the given one.", "the_layer_alone_in_rev-vdW-DF2": {"copies_by_their_bonds": {"N to 3 Ru": 8, "N to 4 Ru": 2}}, "search": "The learned potential PET-MAD began 18 scans and 40 guesses with the bonds half made, tried tops in 112 further arrangements of the spectators, and refined the lowest. A further search put DFT's top on the clean face among the spectators. Another search began from a low pose of Ru(PhEt)(chd)* that DFT had relaxed, and DFT also tried pulling that apart. DFT tried only the lowest few paths, and a lower one may exist. Moves between sites, of the spectators too, are taken to be faster than the step.", "known_errors": ["Against 15 barriers of small molecules on Ru, Rh, Ir and NiAl, derived from measurements (three are those of functionals that match molecular beams, one of them RPBE), the mean absolute error was 0.41 eV (46% of the mean size) in rev-vdW-DF2, 0.50 (55%) in r²SCAN+rVV10, 0.35 (39%) in optB88-vdW and 0.16 (18%) in RPBE. On average rev-vdW-DF2 put the 7 from the gas 0.56 eV (77%) too low, the 5 splittings on the surface 0.29 eV (31%) too low and the 3 recombinations 0.28 eV (22%) too high. In rev-vdW-DF2, 29 differences between them of over 0.2 eV (0.87 on average) were 58% off, and 86% had the right sign. So rev-vdW-DF2 missed our pass mark (0.2 eV and 25%, with differences under 50% off and 85% right in sign). RPBE met it. Trends between faces are barely tested. No measured case had a halogen, a precursor or a large ligand, or was on Mo or a silicide.", "In all 26 whole reactions that were checked against tabulated enthalpies (of metal halides, carbonyls and RuO₄), all four methods put the way from the gaseous precursor to the film too far uphill, by a mean 1.6 to 1.9 eV a molecule (47% to 57% of the mean size). Their spread doesn't show this error, and how it's shared among the steps is unknown.", "That check is of clean faces. Among spectators only two values were checked, water's binding among O on Ru and CO's barrier to burning among O on Rh (with 0.44 of a layer, against the measured 0.5), and the mean absolute error was 0.18 eV (20% of the mean size) in rev-vdW-DF2, 0.33 (37%) in r²SCAN+rVV10, 0.18 (21%) in optB88-vdW and 0.27 (30%) in RPBE. These are too few for a pass.", "A lower arrangement may exist. A fragment that is no step's reactant has seldom had such a start.", "Of 161 random states and tops on covered faces, a search twice as long from another seed found one lower by over 0.1 eV for 29 (18%), by 1.12 eV at most, and only a higher one for 25. It found one for 1 of the 2 that had none.", "In 14 random cases with no spin in the narrower cells, VASP's r²SCAN+rVV10 gave the saddles' heights over their two ends within 0.008 eV of this program's on average (1.0% of their mean size), and 0.04 eV at worst."], "outcome": "The top is a saddle that was converged on DFT's forces, with a negative curvature along its mode. DFT relaxations from its two sides gave the structures before and after it. Those could stop at 0.05 eV/Å, so either may be a shelf and no true minimum.", "top_above_the_reactants_eV": {"covered": {"rev-vdW-DF2": 0.9, "r²SCAN+rVV10": 0.92, "optB88-vdW": 1.03, "RPBE": 1.17, "range": "0.27 eV, 27% of their mean size (0.13 eV without RPBE)"}, "clean": {"rev-vdW-DF2": 0.51, "r²SCAN+rVV10": 0.5, "optB88-vdW": 0.6, "RPBE": 0.62}}, "top_above_the_free_molecule_eV": {"covered": {"rev-vdW-DF2": -2.01, "r²SCAN+rVV10": -2.49, "optB88-vdW": -1.84, "RPBE": 1.84, "range": "4.33 eV, 212% of their mean size (0.65 eV without RPBE)", "signs": "differ, but only by RPBE's"}, "clean": {"rev-vdW-DF2": -5.03, "r²SCAN+rVV10": -5.71, "optB88-vdW": -4.78, "RPBE": -1.8}}, "rise_of_the_top_from_the_clean_face_eV": {"rev-vdW-DF2": 3.02, "r²SCAN+rVV10": 3.22, "optB88-vdW": 2.94, "RPBE": 3.64, "range": "0.70 eV, 22% of their mean size (0.28 eV without RPBE)", "signs": "agree"}, "entrance": "PET-MAD pressed the molecule through the layer onto the slab and lifted it off in several ways, and DFT relaxed only the highest point of the lowest one or two, with the height of its centre held and springs that keep its bonds from stretching far, which can raise it. A point whose layer then moved by over 0.8 Å is passed over, so the easiest way in may be lower. It lay 3.4 Å from the slab, and at -0.31 eV against the free molecule in rev-vdW-DF2. So no clear barrier over the gas was seen, but the potential may hide one further in.", "rates": {"about": "By transition-state theory, at kT/h over the highest in free energy of the top and the two sides, with no tunnelling, diffusion or count of equivalent paths. Where two fragments meet, a constant is per site, and is to be multiplied by both coverages. The adsorbate's atoms vibrate harmonically on a rigid slab, with imaginary modes and those under 50 cm⁻¹ raised to that, which understates the entropy of what is loosely bound. They leave out the layer's own vibrations and the entropy of its arrangements. The products apart have no energy here, so no rise to them is counted.", "°C": [200, 300, 400], "forward": {"rev-vdW-DF2_zero_point_change_to_the_top_eV": -0.16, "rev-vdW-DF2_prefactor_over_the_top_at_300_°C_per_s": "1.4e+12", "log10_rate_constant_per_s": {"rev-vdW-DF2": [4.1, 5.6, 6.6], "r²SCAN+rVV10": [4.0, 5.4, 6.5], "optB88-vdW": [2.8, 4.5, 5.6], "RPBE": [1.3, 3.2, 4.6], "range": [2.8, 2.4, 2.0], "range_without_RPBE": [1.3, 1.1, 1.0]}}, "from_the_gas": {"about": "Of an ideal gas that is trapped at every collision, and then either leaves or takes this step, on 15 sites a nm². It assumes a free way to where the path begins, which may be a ready hole in the layer, so the real chance may be orders of magnitude lower.", "collisions_per_site_and_s_at_10_Pa": [4800.0, 4300.0, 4000.0], "log10_chance_per_collision_if_the_way_in_is_free": {"rev-vdW-DF2": [0.0, 0.0, 0.0], "r²SCAN+rVV10": [0.0, 0.0, 0.0], "optB88-vdW": [0.0, 0.0, 0.0], "RPBE": [-25.1, -22.0, -19.7], "range": [25.1, 22.0, 19.7], "range_without_RPBE": [0.0, 0.0, 0.0]}}}, "in_rev-vdW-DF2": {"apart": {"Ru(PhEt)(chd)*": "Ru to 5 Ru; C to 1 Ru (×8); C to 2 Ru"}, "along_the_path": {"before": {"eV_against_the_top_on_the_structures_mesh": -0.89, "parting_C2–H5_Å": 1.1, "bonded": "Ru to 5 Ru; C to 1 Ru (×8); C to 2 Ru"}, "top": {"eV_against_the_top_on_the_structures_mesh": 0.0, "parting_C2–H5_Å": 1.5, "bonded": "Ru to 5 Ru; C to 1 Ru (×9); H to 1 Ru; C to 2 Ru"}, "after": {"eV_against_the_top_on_the_structures_mesh": -0.44, "parting_C2–H5_Å": 2.27, "bonded": "Ru to 5 Ru; C to 1 Ru (×9); H to 3 Ru; C to 2 Ru"}}, "at_the_top": {"bonds_to_the_slab_Å": {"Ru1–Ru(s)": [2.5, 2.52, 2.65, 2.66, 2.72], "C2–Ru(s)": [2.33], "H5–Ru(s)": [1.75], "C9–Ru(s)": [2.18], "C10–Ru(s)": [2.4], "C12–Ru(s)": [2.18], "C14–Ru(s)": [2.21], "C16–Ru(s)": [2.16], "C18–Ru(s)": [2.29], "C20–Ru(s)": [2.44, 2.49], "C22–Ru(s)": [2.23], "C32–Ru(s)": [2.2]}, "own_bonds_Å": {"C2–C6": 1.52, "C6–C9": 1.51, "C9–C10": 1.43, "C10–C12": 1.45, "C12–C14": 1.43, "C14–C16": 1.49, "Ru1–H17": 1.93, "C16–H17": 1.15, "C9–C18": 1.42, "C16–C18": 1.48, "C20–C22": 1.43, "Ru1–C24": 2.14, "C22–C24": 1.48, "C24–C26": 1.53, "C26–C29": 1.54, "C20–C32": 1.45, "C29–C32": 1.53}, "bader_charge_e": -0.97, "bader_charges_e": {"Ru1": 0.21, "C2": -0.16, "C6": 0.07, "C9": -0.08, "C10": -0.1, "C12": -0.11, "C14": -0.11, "C16": -0.15, "C18": -0.1, "C20": -0.12, "C22": -0.12, "C24": -0.15, "C26": 0.04, "C29": 0.03, "C32": -0.13}, "work_function_eV": {"the_layer_alone": 3.76, "with_it": 3.42}, "wavenumbers_cm-1": "932i 81 93 96 119 126 144 149 171 186 199 202 218 267 283 308 327 345 356 393 406 415 439 485 520 525 538 553 562 573 630 702 706 744 766 768 799 805 817 822 841 867 874 877 886 888 913 926 955 977 989 1018 1031 1036 1068 1077 1081 1093 1123 1149 1158 1185 1188 1197 1231 1259 1268 1288 1291 1295 1330 1345 1365 1366 1391 1394 1409 1417 1426 1433 1444 1611 2398 2846 2863 2897 2914 2921 2924 2947 2956 2966 2981 3028 3030 3047 3052 3058 3072", "to_the_nearest_spectators_Å": ["H3–H(l) 1.91", "H13–H(l) 2.38", "C29–H(l) 2.59"], "structure_Å": "Ru1 0.00 0.00 0.59; C2 -3.17 -6.00 1.93; H3 -2.70 -6.94 2.27; H4 -4.26 -6.18 1.91; H5 -3.46 -5.40 0.58; C6 -2.80 -4.84 2.84; H7 -3.35 -4.88 3.79; H8 -1.73 -4.91 3.09; C9 -3.03 -3.49 2.19; C10 -4.33 -2.90 2.07; H11 -5.20 -3.51 2.32; C12 -4.47 -1.46 2.10; H13 -5.36 -1.02 2.57; C14 -3.35 -0.64 1.79; H15 -3.36 0.42 2.08; C16 -2.04 -1.25 1.45; H17 -1.18 -0.69 1.96; C18 -1.93 -2.70 1.74; H19 -0.93 -3.11 1.88; C20 1.15 3.28 1.88; H21 1.95 4.02 1.98; C22 1.51 1.91 2.01; H23 2.57 1.70 2.18; C24 0.52 0.92 2.46; H25 0.98 0.12 3.06; C26 -0.67 1.58 3.16; H27 -0.32 2.02 4.11; H28 -1.45 0.84 3.42; C29 -1.28 2.69 2.29; H30 -1.68 2.24 1.36; H31 -2.13 3.17 2.81; C32 -0.22 3.75 1.96; H33 -0.35 4.69 2.52; Ru(s) -0.68 1.00 -1.63; Ru(s) 0.66 -1.39 -1.58; Ru(s) -1.96 -1.22 -0.71; Ru(s) 1.26 2.02 -0.20; Ru(s) 2.59 -0.28 -0.19; Ru(s) -1.86 -5.83 0.02; Ru(s) -3.22 -3.48 0.02; Ru(s) -4.49 -1.07 -0.04; Ru(s) 0.15 4.43 -0.10; H(l) -3.30 -8.25 1.01; H(l) -7.09 -0.91 0.95; H(l) -2.55 4.42 0.84"}}, "notes": ["In RPBE the reactant lies above the free molecule at this structure, so barriers and rates from that state mean little there."], "doubts": ["Some of these results are doubtful; see the notes after them."], "notes_on_the_results": {"doubts": ["Ru(PhEt)(chd)* is 0.29 eV higher in rev-vdW-DF2 in the lowest pose found with no bond past the usual limit.", "Ru(PhEt)(chd)* has a ring that lies on the surface, and holds its Ru by only one carbon, so it's well on the way to splitting.", "On PET-MAD 9 of 56 starts of Ru(PhEt)(chd)* broke up, so it may split where it reaches the slab, as most of those starts put it in a ready hole in the layer. Its state is only the lowest that stayed whole.", "Ru(PhEt)(chd)* on the clean face is 0.23 eV higher in rev-vdW-DF2 in the lowest pose found with no bond past the usual limit.", "Ru(PhEt)(chd)* on the clean face has a ring that lies on the slab, and holds its Ru by only one carbon, so it's well on the way to splitting.", "In rev-vdW-DF2 1 of 3 starts of Ru(PhEt)(chd)* on the clean face didn't stay as they were. The lowest of those became Ru(PhEt)* + chd*, 0.43 eV above the given state, which may be short-lived."]}, "run_times": ["a search for a fragment's layers with the learned potential PET-MAD (170 atoms): 4,888 s on 16 vCPUs (AMD EPYC).", "anneals by molecular dynamics, and relaxations with a learned potential, and not DFT (120 atoms): 128 s on one shared H100.", "relaxations with a learned potential, and not DFT (120 atoms): 1 s on one shared H100.", "rev-vdW-DF2 relaxation of a slab in our DFT code, 5 runs (120 atoms): 234 to 548 s each on 16 vCPUs (AMD EPYC, Intel Xeon).", "rev-vdW-DF2 single point on a slab in our DFT code, with a search for lower electronic states, 4 runs (120 to 153 atoms): 63 to 1,293 s each on 16 vCPUs (AMD EPYC, Intel Xeon).", "a search for a fragment's poses with the learned potential PET-MAD (133 atoms): 1,886 s on 16 vCPUs (AMD EPYC).", "a search for a step's saddles with the learned potential PET-MAD, 4 runs (133 to 153 atoms): 989 to 2,686 s each on 16 vCPUs (AMD EPYC).", "a search for a fragment's poses among spectators with the learned potential PET-MAD (153 atoms): 3,061 s on 16 vCPUs (Intel Xeon).", "rev-vdW-DF2 search for a saddle and its ends in our DFT code, with the learned potential PET-MAD choosing the steps, 5 runs (153 atoms): 1,433 to 4,253 s each on 16 vCPUs (AMD EPYC, Intel Xeon).", "r²SCAN+rVV10 single point on a slab in our DFT code, with a search for lower electronic states, 2 runs (120 to 153 atoms): 257 to 630 s each on 16 vCPUs (AMD EPYC, Intel Xeon).", "optB88-vdW single point on a slab in our DFT code, with a search for lower electronic states, 2 runs (120 to 153 atoms): 94 to 125 s each on 16 vCPUs (AMD EPYC, Intel Xeon).", "RPBE single point on a slab in our DFT code, with a search for lower electronic states, 2 runs (120 to 153 atoms): 59 to 77 s each on 16 vCPUs (AMD EPYC, Intel Xeon).", "rev-vdW-DF2 force constants of an adsorbate by finite differences in our DFT code, 6 runs (153 atoms): 1,277 to 3,311 s each on 16 vCPUs (AMD EPYC, Intel Xeon)."]}